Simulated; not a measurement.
{"title": "the dangling bond of (*Ge)₂(*GeH)Ge• taking F from CHF₃, on Ge(100)-(2×1), with one H on each dimer atom", "sort": "a dangling bond's halogenation", "process": "chemical etching, by neutral molecules or atoms in a vacuum, with no ions, light or solvent", "equation": "(*Ge)₂(*GeH)Ge• + CHF₃(g) → (*Ge)₂(*GeH)GeF + CHF₂(g)", "notation": "A star marks an atom that is bound to the rest of the solid, a dot a dangling bond, and (g) one molecule or atom in the gas.", "surface": "Ge(100)-(2×1), with one H on each dimer atom. On the reacting Ge atom, H was taken off, which leaves a dangling bond.", "molecules": ["CHF₃, trifluoromethane"], "series": [{"series": "A dangling bond takes a halogen from a molecule (the surface: Ge(100)-(2×1), with one H on each dimer atom; the site: 1; the atom's end groups: none; the atom's bonds to the solid: 3)", "what_changes": "the etchant", "here": "CHF₃"}, {"series": "A dangling bond takes a halogen from a molecule (the etchant: CHF₃; the atom's end groups: none; the atom's bonds to the solid: 3)", "what_changes": "the surface and its site", "here": "Ge(100)-(2×1), with one H on each dimer atom; site 1; (*Ge)₂(*GeH)Ge"}], "method": {"slab": "The slab was cut from the bulk crystal, with 7 atomic layers and an H-capped back. The lowest 2 layers and their H are held. For this record DFT relaxed all but the 32 held atoms of the slab's 79 (Ge₅₆H₂₃), in a periodic cell of 11.31 by 11.31 Å at 90° (1.28 nm²) that is 27.5 Å high. The cell's sides and the held atoms' places were set beforehand, with our DFT code, another plane-wave PAW code.", "dft": "Plane-wave PAW DFT in VASP 6.6.1, with a cutoff of 500 eV, a 2×2 mesh of k-points shifted from Γ by 0.5 and 0.5 of a step, Gaussian smearing of 0.01 eV and a dipole correction. Each gas is one molecule in a box, at the same cutoff. The PAW datasets are VASP's C_GW_new, F_GW_new, Ge_GW, Ge_d and H_GW, whose projectors are applied in real space on slabs. Of an element's two, the one with the d shell as valence is for its atoms in the bonds that the search named, those that leave, those bound to N, O or F before the step, and a gas's. Structures were converged on r²SCAN+rVV10's own forces, to 0.045 eV/Å unless a doubt says otherwise, by our optimiser, in which a learned potential only chooses the next point. Each energy is then a single point from a fresh start, with its total moment held at a whole number. Where a closed shell on a slab had orbitals that polarise easily, or a narrow gap, a start with opposed moments was tried too, and a triplet if that won, if the gap was narrow or, in r²SCAN+rVV10, if one atom had filled and empty levels close together. A molecule with a small gap was tried at other total moments. Other methods began from r²SCAN+rVV10's moments, and on a slab kept an open shell's total. The lowest state is given, and that search can miss a lower one. The values in HSE06-D3(BJ), rev-vdW-DF2 and RPBE are such single points on r²SCAN+rVV10's structures, and not those methods' own minima or saddles. RPBE has no dispersion term, so can put a state that dispersion binds, as it does a large adsorbed molecule, far too high. Short launches in RPBE start each run, seed its spins, and print the charges of r²SCAN+rVV10's orbitals, which they then hold still. Their energies and forces, of which VASP can warn, aren't used. HSE06's exact exchange is on VASP's coarser grid (PRECFOCK = Fast), which by an estimate puts about 1% of such cases off by 0.02 to 0.05 eV, or over 10% of a small value.", "search": "Paths were searched with the potential PET-MAD (PET-MAD-S 1.6, learned from r²SCAN without spin), with D3(BJ) added. From 1 choice of reacting atoms it relaxed 112 poses with the bonds half made, tried to climb from 17 of them to saddles, and drove the bonds from 10 other starts, and found 10 paths, repeats included. 2 of the lowest paths were then tried in DFT. The record gives one that runs downhill from the gas if there is one, and otherwise the lowest, preferring those without side reactions. Each saddle has a negative curvature in DFT, and was followed down on both sides. A lower path, or another reaction altogether, may exist. Any barrier between the gas and the path's start wasn't searched for in DFT. Beside those counts, a second search from 40 new starts, with another learned potential, offered DFT two further paths. The path that is given came from it. The lowest product was also sought by a second search, from new starts.", "clusters": "A value “on a cluster” is the slab's in HSE06-D3(BJ), plus the named method's less HSE06-D3(BJ)'s on CH10F3Ge4, which is cut from each structure around the reacting atoms, with H on its 8 cut bonds. A gas is its own cluster. Those runs are PySCF's, all-electron and scalar-relativistic (X2C), with density fitting and no counterpoise correction. The functionals are in x2c-TZVPPall with added diffuse functions, and the VV10 and rVV10 terms are evaluated on densities that were converged without them. Whatever the cluster leaves out, such as most of a molecule's binding by dispersion, stays the hybrid's. As a test of the cut, the change from r²SCAN+rVV10 to HSE06-D3(BJ) in the barrier differs by 0.01 eV between cluster and slab, or 1% of that value. In six steps of deposition, ωB97M-V's values on a cluster lay a mean 0.07 eV (6%) from its values on the whole slab in our DFT code, mostly binding more, and 0.19 eV (25%) for one adsorption.", "zero_point_terms": "They are harmonic, from the vibrations of 10 atoms at and around the reacting bonds, with all the others held. DFT's are from central differences of 0.03 Å, which soften the turning of an X–H, so that a free H₂'s or HF's reads up to about 200i cm⁻¹. "}, "known_errors": ["For five abstractions of H from silanes and germane by H or Br atoms in the gas, whose measured activation energies are 0.03 to 0.22 eV, r²SCAN+rVV10 and HSE06-D3(BJ) gave no barrier, and CCSD(T) on r²SCAN+rVV10's paths was 67% too low, so all missed our mark. These checks, and any counts of repeated searches, are from calculations in our DFT code, another code. The quickest 26 of 28 steps that were searched afresh in both codes had the same sort of outcome, though in one a search found only a part of the path. Their r²SCAN+rVV10 barriers and other energies differed by a mean 0.018 eV (under 2%), and by at most 0.05 eV but for two reaction energies (0.13 and 0.28 eV), whose searches probably found different products. The other 2 weren't compared.", "In a random 44 steps with a whole barrier, a harder search from another seed moved that by a mean 0.04 eV (3%), and lowered no highest saddle by over 0.05 eV, but in two it found only a barrier 0.3 or 0.5 eV (5 or 48%) higher. Of eight with a partial or stray path, it lowered one by 1.05 eV (75% of those barriers' mean). Of 11 with no barrier, it gave a saddle in one. ", "Energies are electronic ones, extrapolated to no smearing, with no zero-point, thermal or entropy terms and no spin–orbit coupling. They hold for this slab and coverage, and the slab's size wasn't varied for this case."], "doubts": ["Semilocal DFT spreads an unpaired electron too widely, which usually lowers a radical's barriers, and can remove them."], "reacting_bonds": {"mechanism_searched": "The reacting Ge atom takes F from the molecule, whose rest leaves as a radical. Its taking H instead wasn't searched, and may be easier.", "site_and_mechanism": "directly", "bonds_to_form": ["Ge49–F82"], "bonds_to_break": ["F82–C80"]}, "outcome": "One saddle was found on the path.", "values": [{"quantity": "barrier", "definition": "The energy of the saddle less that of the path's start.", "eV": {"r²SCAN+rVV10": 1.43, "HSE06-D3(BJ)": 1.67, "rev-vdW-DF2": 1.23, "RPBE": 1.15, "ωB97M-V on a cluster": 1.88}, "agreement": "The slab's 3 methods with dispersion span 0.44 eV, or 31% of r²SCAN+rVV10's value.", "zero_point_term_to_add_eV": {"r²SCAN+rVV10": -0.1}}, {"quantity": "saddle's energy from the gas", "definition": "The energy of the saddle less that of the reactants apart. It's negative where the saddle lies below the gas's level.", "eV": {"r²SCAN+rVV10": 1.22, "HSE06-D3(BJ)": 1.5, "rev-vdW-DF2": 1.05, "RPBE": 1.3, "ωB97M-V on a cluster": 1.7}, "agreement": "The slab's 3 methods with dispersion agree on the sign, and span 0.45 eV, or 37% of r²SCAN+rVV10's value. RPBE, without dispersion, has the same sign as r²SCAN+rVV10.", "zero_point_term_to_add_eV": {"r²SCAN+rVV10": -0.09}}, {"quantity": "reverse barrier", "definition": "The energy of the saddle less that of the path's end.", "eV": {"r²SCAN+rVV10": 0.85, "HSE06-D3(BJ)": 0.97, "rev-vdW-DF2": 0.53, "RPBE": 0.53, "ωB97M-V on a cluster": 1.17}, "agreement": "The slab's 3 methods with dispersion span 0.44 eV, or 52% of r²SCAN+rVV10's value.", "zero_point_term_to_add_eV": {"r²SCAN+rVV10": 0.01}}, {"quantity": "largest rise", "definition": "Each method's own largest rise from one state to a later one, between the reactants and the products, among the states that it calculated. In r²SCAN+rVV10 it's from the path's start to the saddle.", "eV": {"r²SCAN+rVV10": 1.43, "HSE06-D3(BJ)": 1.67, "rev-vdW-DF2": 1.23, "RPBE": 1.3, "ωB97M-V on a cluster": 1.88}, "agreement": "The slab's 3 methods with dispersion span 0.44 eV, or 31% of r²SCAN+rVV10's value.", "zero_point_term_to_add_eV": {"r²SCAN+rVV10": -0.1}}, {"quantity": "adsorption energy", "definition": "The energy of the path's start less that of the reactants apart. It's negative where the gas binds, before it reacts. Only places near the reacting sites were searched.", "eV": {"r²SCAN+rVV10": -0.21, "HSE06-D3(BJ)": -0.18, "rev-vdW-DF2": -0.18, "RPBE": 0.16, "ωB97M-V on a cluster": -0.17}, "agreement": "The slab's 3 methods with dispersion agree on the sign, and span 0.03 eV, or 14% of r²SCAN+rVV10's value. RPBE, without dispersion, has the opposite sign to r²SCAN+rVV10.", "zero_point_term_to_add_eV": {"r²SCAN+rVV10": 0.01}}, {"quantity": "reaction energy", "definition": "The energy of the products apart less that of the reactants apart. It's negative where the step releases energy. The surface after was relaxed from this path's end, and may not be in its lowest form.", "eV": {"r²SCAN+rVV10": 0.59, "HSE06-D3(BJ)": 0.7, "rev-vdW-DF2": 0.69, "RPBE": 0.62, "ωB97M-V on a cluster": 0.72}, "agreement": "The slab's 3 methods with dispersion agree on the sign, and span 0.11 eV, or 19% of r²SCAN+rVV10's value. RPBE, without dispersion, has the same sign as r²SCAN+rVV10.", "zero_point_term_to_add_eV": {"r²SCAN+rVV10": -0.11}}, {"quantity": "reaction energy before anything leaves", "definition": "The energy of the path's end less that of the reactants apart.", "eV": {"r²SCAN+rVV10": 0.37, "HSE06-D3(BJ)": 0.53, "rev-vdW-DF2": 0.52, "RPBE": 0.77, "ωB97M-V on a cluster": 0.53}, "agreement": "The slab's 3 methods with dispersion agree on the sign, and span 0.16 eV, or 43% of r²SCAN+rVV10's value. RPBE, without dispersion, has the same sign as r²SCAN+rVV10.", "zero_point_term_to_add_eV": {"r²SCAN+rVV10": -0.1}}, {"quantity": "desorption energy of what leaves", "definition": "The energy of the products apart less that of the path's end. It includes the surface's relaxation afterwards, and no barrier to it was searched for.", "eV": {"r²SCAN+rVV10": 0.22, "HSE06-D3(BJ)": 0.18, "rev-vdW-DF2": 0.17, "RPBE": -0.15, "ωB97M-V on a cluster": 0.19}, "agreement": "The slab's 3 methods with dispersion agree on the sign, and span 0.05 eV, or 23% of r²SCAN+rVV10's value. RPBE, without dispersion, has the opposite sign to r²SCAN+rVV10.", "zero_point_term_to_add_eV": {"r²SCAN+rVV10": -0.01}}], "rate_constants": {"about": "log₁₀ of rates in s⁻¹ over one saddle at one site, by harmonic transition-state theory. Each takes its method's energies, and r²SCAN+rVV10's quantum vibrations of the atoms that the zero-point terms cover, with those under 50 cm⁻¹ raised to that. The spread is that of the methods with dispersion. It isn't the whole error, since tunnelling, other paths, anharmonic motion and the other atoms' entropy are left out. None is given where a barrier is too low for the theory, or from a molecule that the method binds by under 3kT. They haven't been checked against measurements, and aren't rates of growth or etching.", "tables": [{"of": "From the gas over the saddle. It's for a free site and an ideal gas at 1 Torr, and holds while adsorbed molecules mostly desorb again. None is given where they would mostly fill the site.", "rates": [{"celsius": 25, "log10_per_second": {"r²SCAN+rVV10": -17.3, "HSE06-D3(BJ)": -22.0, "rev-vdW-DF2": -14.4, "RPBE": -18.7, "ωB97M-V on a cluster": -25.5}, "spread_in_decades": 11.1}, {"celsius": 250, "log10_per_second": {"r²SCAN+rVV10": -8.4, "HSE06-D3(BJ)": -11.0, "rev-vdW-DF2": -6.7, "RPBE": -9.2, "ωB97M-V on a cluster": -13.0}, "spread_in_decades": 6.3}, {"celsius": 600, "log10_per_second": {"r²SCAN+rVV10": -3.4, "HSE06-D3(BJ)": -5.0, "rev-vdW-DF2": -2.4, "RPBE": -3.9, "ωB97M-V on a cluster": -6.2}, "spread_in_decades": 3.8}]}, {"of": "From the path's start over the saddle. The molecule can desorb instead, so this doesn't rank gases by how readily they react.", "rates": [{"celsius": 25, "log10_per_second": {"r²SCAN+rVV10": -10.1, "HSE06-D3(BJ)": -14.1, "rev-vdW-DF2": -6.6, "RPBE": null, "ωB97M-V on a cluster": -17.6}, "spread_in_decades": 11.0}, {"celsius": 250, "log10_per_second": {"r²SCAN+rVV10": -0.1, "HSE06-D3(BJ)": -2.4, "rev-vdW-DF2": 1.9, "RPBE": null, "ωB97M-V on a cluster": -4.4}, "spread_in_decades": 6.3}]}, {"of": "Backwards from the path's end over the saddle. The molecule can desorb instead, so this doesn't rank gases by how readily they react.", "rates": [{"celsius": 25, "log10_per_second": {"r²SCAN+rVV10": -2.7, "HSE06-D3(BJ)": -4.7, "rev-vdW-DF2": 2.7, "RPBE": null, "ωB97M-V on a cluster": -8.1}, "spread_in_decades": 10.8}, {"celsius": 250, "log10_per_second": {"r²SCAN+rVV10": 3.6, "HSE06-D3(BJ)": 2.4, "rev-vdW-DF2": 6.6, "RPBE": null, "ωB97M-V on a cluster": 0.5}, "spread_in_decades": 6.1}]}]}, "notes": ["A separate search over sites and conformers found no product of this equation alone that lies more than 0.05 eV below this path's."], "states": {"about": "All of these are r²SCAN+rVV10's, unless a key names another method. An atom's number is its place in the cell, and a bonded neighbour is any atom within about 1.3 times the sum of the covalent radii, which at a saddle can be a mere contact. Energies count from the surface before the step, with any arriving gas far away. An imaginary wavenumber is from DFT's curvature along a direction that the optimiser's model gave, so its size is roughly a lower limit. Stiff vibrations are the harmonic ones above 1300 cm⁻¹, of the atoms around the reacting bonds alone. An atom's moment is that within its Voronoi cell. A slab's gap and edges are those of the whole thin slab at its k-points, surface states and underside included, so they aren't the material's own. Those points omit Γ, so they can overstate even the slab's gap, and serve only to compare states. Where a molecule has no bound empty level, its LUMO is a state of its box. The dipole is the whole cell's, and is positive where its positive end is on top. Bader's charges are left out where their basins were doubtful, and on a slab with covalent bonds between like atoms, where their signs can mislead. Hirshfeld's are on another scale, and are usually several times smaller. ", "in_order": [{"state": "the surface before the step", "is": "a minimum", "stiff_vibrations_per_cm": [2075], "bonded_neighbours_Å": {"Ge49": "Ge41 2.46, Ge42 2.46, Ge52 2.52"}, "hirshfeld_charges_e": {"Ge49": 0.01}, "moments_muB": {"cell": 1.0, "Ge49": 0.58}, "gap_eV": {"r²SCAN+rVV10": 0.75, "HSE06-D3(BJ)": 1.09}, "band_edges_from_the_vacuum_eV": {"r²SCAN+rVV10": {"highest_filled": -4.93, "lowest_empty": -4.18}, "HSE06-D3(BJ)": {"highest_filled": -5.11, "lowest_empty": -4.02}}, "dipole_e_Å": -0.04}, {"state": "the arriving gas", "is": "a molecule of CHF₃", "lengths_Å": {"F82–C80": 1.34}, "stiff_vibrations_per_cm": [1368, 1372, 3106], "bonded_neighbours_Å": {"C80": "H81 1.09, F82 1.34, F84 1.34, F83 1.34", "F82": "C80 1.34"}, "hirshfeld_charges_e": {"C80": 0.25, "F82": -0.1}, "homo_lumo_gap_eV": {"r²SCAN+rVV10": 9.81, "HSE06-D3(BJ)": 10.62}}, {"state": "the path's start", "is": "a minimum", "energy_eV": -0.21, "lengths_Å": {"Ge49–F82": 3.7, "F82–C80": 1.35}, "stiff_vibrations_per_cm": [1357, 1363, 2073, 3105], "bonded_neighbours_Å": {"Ge49": "Ge41 2.46, Ge42 2.46, Ge52 2.52", "C80": "H81 1.09, F84 1.34, F83 1.34, F82 1.35", "F82": "C80 1.35"}, "hirshfeld_charges_e": {"Ge49": 0.01, "C80": 0.25, "F82": -0.07}, "moments_muB": {"cell": 1.0, "Ge49": 0.55}, "gap_eV": {"r²SCAN+rVV10": 0.68, "HSE06-D3(BJ)": 1.03}, "dipole_e_Å": -0.04}, {"state": "the saddle", "is": "a saddle", "energy_eV": 1.22, "lengths_Å": {"Ge49–F82": 2.03, "F82–C80": 1.81}, "angles_deg": {"C80–F82–Ge49": 167}, "imaginary_wavenumber_per_cm": 583, "stiff_vibrations_per_cm": [1353, 2073, 3171], "bonded_neighbours_Å": {"Ge49": "F82 2.03, Ge41 2.45, Ge42 2.46, Ge52 2.52", "C80": "H81 1.09, F84 1.31, F83 1.31", "F82": "Ge49 2.03"}, "hirshfeld_charges_e": {"Ge49": 0.11, "C80": 0.22, "F82": -0.2}, "moments_muB": {"cell": 1.0, "C80": 0.34, "Ge49": 0.24}, "gap_eV": {"r²SCAN+rVV10": 0.65, "HSE06-D3(BJ)": 0.94}, "dipole_e_Å": 0.13}, {"state": "the path's end", "is": "a minimum", "energy_eV": 0.37, "lengths_Å": {"Ge49–F82": 1.77, "F82–C80": 3.1}, "stiff_vibrations_per_cm": [1307, 2090, 3095], "bonded_neighbours_Å": {"Ge49": "F82 1.77, Ge42 2.45, Ge41 2.45, Ge52 2.51", "C80": "H81 1.09, F84 1.33, F83 1.34", "F82": "Ge49 1.77"}, "hirshfeld_charges_e": {"Ge49": 0.18, "C80": 0.14, "F82": -0.26}, "moments_muB": {"cell": 1.0, "C80": 0.73}, "gap_eV": {"r²SCAN+rVV10": 1.39, "HSE06-D3(BJ)": 1.75}, "dipole_e_Å": -0.13}, {"state": "the surface after the step", "is": "a minimum", "lengths_Å": {"Ge49–F82": 1.77}, "stiff_vibrations_per_cm": [2089], "bonded_neighbours_Å": {"Ge49": "F82 1.77, Ge42 2.45, Ge41 2.45, Ge52 2.51", "F82": "Ge49 1.77"}, "hirshfeld_charges_e": {"Ge49": 0.18, "F82": -0.26}, "gap_eV": {"r²SCAN+rVV10": 1.39, "HSE06-D3(BJ)": 1.75}, "band_edges_from_the_vacuum_eV": {"r²SCAN+rVV10": {"highest_filled": -5.22, "lowest_empty": -3.83}, "HSE06-D3(BJ)": {"highest_filled": -5.42, "lowest_empty": -3.67}}, "dipole_e_Å": -0.24}, {"state": "the leaving gas", "is": "a molecule of CHF₂", "stiff_vibrations_per_cm": [1313, 3106], "bonded_neighbours_Å": {"C80": "H81 1.09, F83 1.33, F84 1.33"}, "hirshfeld_charges_e": {"C80": 0.13}, "moments_muB": {"molecule": 1.0, "C80": 0.74}, "homo_lumo_gap_eV": {"r²SCAN+rVV10": 3.58, "HSE06-D3(BJ)": 4.52}}]}, "structures": {"about": "Positions in Å of the reacting groups and the atoms that hold them, with the vacuum along +z. The minima and saddles are r²SCAN+rVV10's. The slab is periodic in its plane, so two bonded atoms may be printed a cell apart.", "the path's start": "Ge41 4.33 4.17 14.03; Ge42 7.14 6.99 14.03; Ge49 6.19 5.13 15.32; Ge52 7.97 3.35 15.29; C80 3.17 5.99 17.94; H81 4.00 6.69 17.88; F82 2.78 5.61 16.70; F83 2.11 6.54 18.55; F84 3.52 4.89 18.61", "the saddle": "Ge41 4.31 4.17 14.02; Ge42 7.14 7.01 14.02; Ge49 6.18 5.13 15.28; Ge52 7.96 3.35 15.29; C80 4.30 6.23 18.41; H81 4.50 7.29 18.53; F82 5.38 5.75 17.04; F83 3.10 5.92 17.97; F84 4.68 5.46 19.40", "the path's end": "Ge41 4.29 4.15 14.04; Ge42 7.16 7.02 14.02; Ge49 6.21 5.10 15.23; Ge52 7.98 3.33 15.29; C80 2.93 5.82 17.98; H81 2.20 6.51 18.42; F82 5.82 5.54 16.90; F83 2.74 5.58 16.68; F84 3.07 4.68 18.65"}, "run_times": ["search for the step's paths with the learned potential PET-MAD and D3(BJ) (84 atoms): 2,005 s on 16 vCPUs (AMD EPYC).", "starts for a second search with the learned potential PET-MAD and D3(BJ) (84 atoms): 261 s on 8 vCPUs (AMD EPYC).", "searches for saddles and their ends with a learned potential, and not DFT (84 atoms): 30 s on one shared H100.", "single points on a second search's paths with the learned potential PET-MAD and D3(BJ) (84 atoms): 81 s on 4 vCPUs (Intel Xeon).", "search for the lowest product with the learned potential PET-MAD and D3(BJ) (84 atoms): 89 s on 16 vCPUs (Intel Xeon).", "first guesses at the step's saddles with the learned potential PET-MAD and D3(BJ) (84 atoms): 293 s on 16 vCPUs (AMD EPYC).", "relaxations with a learned potential, and not DFT (80 atoms): 7 s on one shared H100.", "checks of the proposed structures with the learned potential PET-MAD and D3(BJ) (84 atoms): 37 s on 8 vCPUs (AMD EPYC).", "single points of a molecule or a capped cluster in HSE06-D3(BJ), ωB97M-V, r²SCAN+rVV10, in a triple-zeta basis, in PySCF, 4 runs (4 to 14 atoms): 31 to 209 s each on 8 vCPUs (AMD EPYC, Intel Xeon).", "single points of a molecule or a capped cluster in HSE06-D3(BJ), ωB97M-V, r²SCAN+rVV10, in a triple-zeta basis, in PySCF, 3 runs (18 atoms): 351 to 443 s each on 16 vCPUs (AMD EPYC, Intel Xeon)."]}